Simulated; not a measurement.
{"fragment": "CH2C", "formula": "C2H2", "face": "Rh(111)", "about": "Part of a network of reactions for the thermal atomic layer deposition of Rh on itself. The slab was cut from the crystal at rev-vdW-DF2's lattice (a = 3.811 Å), and is 6.6 Å thick, with its lowest 50% of atoms held. In rev-vdW-DF2's tests of this slab with Cl, CO and an adatom, a finer k-mesh than the energies' moved an energy of adsorption by up to 0.01 eV (0.6%), a wider cell (where the site was the same) by 0.04 eV (2.1%), and more held layers by 0.06 eV (3.0%), where the percentages are of those energies' mean size. The clean slab has no moment in rev-vdW-DF2, but r²SCAN+rVV10 has a magnetic state that is 3 meV an atom lower, which isn't used.", "method": "Plane-wave PAW DFT. rev-vdW-DF2 made the structures and vibrations, from starts that learned potentials proposed, and r²SCAN+rVV10, optB88-vdW and RPBE are single points on those structures. optB88-vdW is close kin to rev-vdW-DF2, so their agreement shows little, and RPBE has no dispersion, so it binds large fragments too weakly. A star marks what is adsorbed. Each fragment is alone in its cell on a clean face, where a film that grows is crowded and rough. Energies are electronic, with no zero-point energy unless they say so. The slab is Rh64, with its lowest 32 atoms held, in a cell of 1.01 nm² by 22.5 Å, with a dipole correction. Its k-mesh is 2×2 shifted for structures and 3×3 shifted for energies, which are extrapolated from a Gaussian smearing of 0.2 eV. Each energy had a search for lower electronic states. rev-vdW-DF2's also tested for a magnet, and the other methods have spin only where it found one. Free molecules and solids were relaxed in rev-vdW-DF2 too, in cells and meshes of their own, and each method has one cutoff for them and the slab. Atoms count as bonded within 1.22 times the sum of their covalent radii plus 0.1 Å, and hollows of different stacking aren't told apart. Wavenumbers are with the slab held still, so by the reduced mass the stretch of a bond to one of its atoms is too low, by up to about half where that atom is much the lighter.", "search": "The learned potential PET-MAD relaxed 40 starts, which were made by docking it at random sites. It then tried 16 changes to the lowest. Another learned potential relaxed 96 more starts. DFT relaxed 2 of the proposed structures.", "known_errors": ["Against 9 binding energies of H, O and small molecules on Ru, Rh and Ir, derived from measurements, the mean absolute error was 0.33 eV (29% of the mean size) in rev-vdW-DF2, 0.49 (43%) in r²SCAN+rVV10, 0.33 (29%) in optB88-vdW and 0.29 (25%) in RPBE. In rev-vdW-DF2, all of them were too strong. RPBE's error is mostly that of NH₃ and two alkanes, which it binds too weakly or not at all. In rev-vdW-DF2, 7 differences between them of over 0.2 eV (0.61 on average) were 25% off, and 100% had the right sign. So rev-vdW-DF2 missed our pass mark (0.2 eV and 25%, with differences under 50% off and 85% right in sign). Trends between faces are barely tested. No measured case had a halogen, a precursor or a large ligand, or was on Mo or a compound.", "A random 75 early fragments were searched again, about three times as hard and from another seed. In rev-vdW-DF2 that found a state over 0.1 eV lower (3% of a mean formation energy) in 6 of them, by at most 0.8 eV. The larger ones among them had had about 50 to 65 starts on PET-MAD, where later ones have 112."], "formation_energy_eV": {"reaction": "2 CH4(g) → CH2C* + 3 H2(g)", "rev-vdW-DF2": 1.59, "r²SCAN+rVV10": 1.69, "optB88-vdW": 1.65, "RPBE": 2.34, "range": "0.75 eV, 41% of their mean size (0.10 eV without RPBE)", "signs": "agree"}, "in_rev-vdW-DF2": {"bonded": "C to 3 Rh; C to 1 Rh", "bonds_to_the_slab_Å": {"C1–Rh(s)": [1.97, 1.97, 2.05], "C2–Rh(s)": [2.23]}, "own_bonds_Å": {"C1–C2": 1.41, "C2–H3": 1.09, "C2–H4": 1.09}, "bader_charge_e": -0.29, "bader_charges_e": {"C1": -0.33, "C2": -0.08, "H3": 0.06, "H4": 0.06}, "work_function_eV": {"clean": 5.43, "with_it": 5.13}, "d_band_centre_of_the_bonded_atoms_when_clean_eV": -1.77, "largest_move_of_a_slab_atom_Å": 0.11, "wavenumbers_cm-1": "172 247 373 440 490 619 871 944 1246 1403 2999 3081", "poses_and_their_eV_above_it_on_the_structures_mesh": [["C to 3 Rh; C to 1 Rh", 0.0], ["C to 3 Rh; C to 1 Rh", 0.06]], "structure_Å": "C1 0.00 0.00 1.26; C2 -0.90 -0.50 2.22; H3 -1.59 0.17 2.73; H4 -0.68 -1.44 2.73; Rh(s) -1.46 -0.83 0.09; Rh(s) 1.34 -0.83 0.09; Rh(s) -0.06 1.58 0.09"}, "run_times": ["a search for a fragment's poses with the learned potential PET-MAD (68 atoms): 117 s on 16 vCPUs (AMD EPYC).", "relaxations with a learned potential, and not DFT (68 atoms): 12 s on one shared H100.", "rev-vdW-DF2 relaxation of a slab, 3 runs (64 to 68 atoms): 27 to 58 s each on 16 vCPUs (AMD EPYC).", "rev-vdW-DF2 single point on a slab, with a search for lower electronic states, 3 runs (64 to 68 atoms): 21 to 254 s each on 16 vCPUs (AMD EPYC).", "r²SCAN+rVV10 single point on a slab, with a search for lower electronic states, 2 runs (64 to 68 atoms): 103 to 148 s each on 16 vCPUs (AMD EPYC).", "optB88-vdW single point on a slab, with a search for lower electronic states, 2 runs (64 to 68 atoms): 43 to 44 s each on 16 vCPUs (AMD EPYC).", "RPBE single point on a slab, with a search for lower electronic states, 2 runs (64 to 68 atoms): 26 to 34 s each on 16 vCPUs (AMD EPYC).", "rev-vdW-DF2 force constants of an adsorbate by finite differences in the DFT code (68 atoms): 263 s on 16 vCPUs (AMD EPYC)."]}